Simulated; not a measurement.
{"material": "ZrSi₂ on InAs(110)", "family": "semiconductors under one contact", "design": {"semiconductor": "InAs", "face": "(110)", "contact": "ZrSi2"}, "name": "ZrSi₂ on InAs(110)", "semiconductor": "InAs", "semiconductor_face": "(110)", "contact": "ZrSi2", "contact_structure": "C49", "contact_space_group": "Cmcm", "spin": "none, so any magnetic order is left out", "terminating_element": null, "segregated_element": null, "method": "Periodic cells of alternating semiconductor and contact, each with two interfaces and its own orientation of the contact, which takes the strain. The learned potential PET-MAD chose each cell's endings and arrangement. Our DFT code then relaxed all but the semiconductor's middle in r²SCAN (PAW, 480 eV). A barrier joins r²SCAN's Fermi level to the bulk's HSE06 band edges through the electrostatic potential in that middle, with spin–orbit coupling in the valence edge. It and the interface energy are means of the cell's two interfaces. The interface energy is against the bulk semiconductor and the strained contact, whose strain energy is the learned potential's, at the chemical potentials given, and against the pure element for any added atoms. A relaxation has settled once its forces are under 0.12 eV/Å and the next step promises under 0.03 eV, or once they are under 0.35 eV/Å and two steps have gained under 0.03 eV.", "check_against_measurements": {"summary": "The calculated electron barriers were compared with 84 published values, for cleanly laid metals and a few silicides on 16 semiconductors, and their difference between two semiconductors under one contact was 0.42 eV off (root mean square), or 0.38 eV without two partly finished cases. Diamond, SiC, GaN and ZnO were then set aside, as their barriers had been 0.6 to 1.2 eV off in separate checks of changing the contact, and on the other eleven it was 0.30 eV off, against 0.58 eV for predicting none, with barriers that were 0.16 eV too low on average, and nearly 0.4 eV on ZnS, ZnTe and CdTe. The difference between two contacts on one III–V crystal was worse than predicting none, and so was that between two nitrides or other such compounds on Si or Ge. On Ge, counting a later comparison, six of the seven contacts that were calculated under 0.35 eV measure 0.49 to 0.60. The ordered alloys, InAs, GaSb, AlSb, AlP, BP, BAs, BeTe, CdSe, the polar faces of CdS, compound contacts on any of these but Si and Ge, hole barriers, interface energies and the effect of changing the face are unchecked.", "properties": {"electron barrier": {"bar": "missed, with an error in a change of 0.42 eV, against a bar of 0.40 and 1.50 for predicting no change, once two partly finished cases are counted", "least_change_taken_as_resolved": "0.45 eV"}}, "failed": {"a barrier's change between two contacts on one III–V crystal": "an error in a change of 0.22 eV, against a bar of 0.40 and 0.17 for predicting no change", "a barrier's change between two nitrides or other such compounds on Si or Ge": "an error in a change of 0.36 eV, against a bar of 0.40 and 0.26 for predicting no change"}}, "notes": ["arsenic's chemical potential is against its layers as r²SCAN relaxed them, which lie much further apart than in grey arsenic", "every interface is clean and at 0 K; the search lets the outer 3 to 4 Å of each crystal mix, which for a reactive metal can take up most or all of the contact, as that may be only 11 Å thick", "the search is short and can miss the lowest arrangement, and the barriers have no image lowering or band bending", "the k-mesh is shifted to leave out the zone's centre, so states at a band's very edge aren't sampled; a negative barrier means that the Fermi level lies in the band, and its size is rough", "VASP supplied the band edges' small steps from the k-mesh to the true extrema, and the spin–orbit shift"], "caution": "Some of these results are doubtful; see the notes after them.", "electron_barrier_eV": -0.21, "hole_barrier_eV": 0.46, "hse06_band_gap_eV": 0.25, "interface_energy_J_per_m2": 0.11, "values_are": "means over the cells", "cells_without_a_result": 0, "barrier_standard_error_eV": 0.16, "barrier_standard_error_is": "from these cells' scatter", "chemical_potentials_against_the_elements_eV": {"In": -0.39, "As": -0.39, "Zr": -0.99, "Si": -0.5}, "cells": [{"contact_face": "(010)", "contact_strains_percent": [1.5, -3.8], "area_angstrom2": 79.1, "formula": "As39In35Si36Zr24", "electron_barrier_eV": -0.04, "hole_barrier_eV": 0.29, "interface_energy_J_per_m2": 0.0, "rough_electron_barriers_at_the_semiconductors_upper_and_lower_faces_from_the_field_in_its_middle_eV": [0.03, -0.12], "k_mesh": [4, 4, 1], "largest_force_eV_per_angstrom": 0.06, "relaxation_settled": true, "thickest_mixed_layer_angstrom": 0.0, "contact_atoms": 60, "contact_atoms_over_3.6_angstrom_from_the_semiconductors": 40, "structure_from_the_learned_potential": {"lattice_angstrom": [[4.319, 6.108, 0.0], [-8.638, 6.108, 0.0], [-3.254, 1.671, 39.143]], "species": ["Si", "Si", "Si", "Si", "Si", "Si", "Si", "Si", "Si", "Si", "Si", "Si", "Zr", "Zr", "Zr", "Zr", "Zr", "Zr", "As", "As", "As", "As", "As", "As", "In", "In", "In", "In", "In", "In", "As", "As", "As", "In", "In", "In", "As", "In", "As", "In", "As", "In", "As", "In", "As", "In", "As", "In", "As", "In", "As", "In", "As", "In", "As", "In", "As", "In", "As", "In", "As", "In", "As", "In", "As", "In", "As", "In", "As", "In", "As", "As", "In", "In", "In", "As", "As", "As", "In", "In", "As", "In", "As", "In", "In", "In", "As", "As", "As", "As", "As", "As", "Zr", "Zr", "Zr", "Zr", "Zr", "Zr", "Si", "Si", "Si", "Si", "Si", "Si", "Si", "Si", "Si", "Si", "Si", "Si", "Zr", "Zr", "Zr", "Zr", "Zr", "Zr", "Si", "Si", "Si", "Si", "Si", "Si", "Si", "Si", "Si", "Si", "Si", "Si", "Zr", "Zr", "Zr", "Zr", "Zr", "Zr"], "cartesian_positions_angstrom": [[-1.3, 3.319, -15.1], [0.862, 6.381, -15.095], [-4.898, 10.446, -15.09], [-7.054, 7.396, -15.07], [-2.026, 8.412, -15.061], [-0.936, 0.78, -15.068], [1.223, 3.832, -15.066], [-4.181, 5.358, -15.058], [-3.822, 2.809, -15.053], [-1.659, 5.868, -15.048], [-6.695, 4.852, -15.035], [-4.544, 7.902, -15.03], [2.314, 5.35, -12.929], [-2.715, 4.301, -12.906], [0.128, 2.337, -12.906], [-0.562, 7.383, -12.897], [-3.492, 9.453, -12.88], [-5.618, 6.376, -12.867], [-0.208, 4.873, -12.007], [-8.138, 5.916, -11.936], [-2.364, 1.751, -11.901], [-5.268, 3.801, -11.833], [-3.089, 6.86, -11.832], [-6.0, 8.935, -11.811], [-3.852, 5.044, -9.892], [-2.52, 8.696, -9.839], [-4.596, 10.67, -9.796], [-1.687, 3.141, -9.692], [1.213, 3.669, -9.466], [0.15, 5.909, -7.684], [-6.532, 7.796, -7.659], [-2.162, 1.561, -7.581], [-2.013, 7.526, -7.552], [0.02, 0.09, -7.457], [-4.39, 6.243, -7.451], [-2.16, 9.162, -5.399], [-4.319, 4.581, -5.399], [-6.478, 9.162, -5.399], [-4.319, 10.689, -5.399], [-2.16, 3.054, -5.399], [0.0, 4.581, -5.399], [-4.319, 6.108, -3.239], [-2.16, 7.635, -3.239], [-8.638, 6.108, -3.239], [-6.478, 7.635, -3.239], [0.0, 6.108, -3.239], [-2.16, 1.527, -3.239], [-2.16, 9.162, -1.08], [-4.319, 4.581, -1.08], [-6.478, 9.162, -1.08], [-4.319, 10.689, -1.08], [-2.16, 3.054, -1.08], [0.0, 4.581, -1.08], [-4.319, 6.108, 1.08], [-2.16, 7.635, 1.08], [-8.638, 6.108, 1.08], [-6.478, 7.635, 1.08], [0.0, 6.108, 1.08], [-2.16, 1.527, 1.08], [-2.16, 9.162, 3.239], [-4.319, 4.581, 3.239], [-6.478, 9.162, 3.239], [-4.319, 10.689, 3.239], [-2.16, 3.054, 3.239], [0.0, 4.581, 3.239], [-4.319, 6.108, 5.399], [-2.16, 7.635, 5.399], [-8.638, 6.108, 5.399], [-6.478, 7.635, 5.399], [0.0, 6.108, 5.399], [-2.16, 1.527, 5.399], [-4.3, 4.584, 7.562], [2.113, 3.018, 7.555], [-2.182, 9.164, 7.559], [-2.133, 3.044, 7.568], [0.016, 4.643, 7.581], [-4.364, 10.686, 7.595], [-6.667, 7.534, 9.712], [-0.105, 6.238, 9.75], [-4.485, 6.008, 9.83], [-2.289, 7.75, 9.83], [4.002, 5.938, 9.902], [-2.191, 1.726, 9.908], [-1.001, 3.935, 11.272], [-1.167, 9.756, 11.298], [-5.727, 9.428, 11.335], [0.826, 3.452, 13.315], [-4.892, 7.572, 13.355], [-2.768, 10.591, 13.363], [0.14, 8.558, 13.368], [-2.062, 5.458, 13.375], [3.006, 6.529, 13.455], [-7.433, 7.021, 14.381], [-2.391, 8.052, 14.389], [0.484, 6.014, 14.388], [-4.564, 4.996, 14.404], [-5.274, 10.091, 14.408], [-1.682, 2.946, 14.423], [-3.474, 6.522, 16.54], [-6.357, 8.559, 16.544], [-0.592, 4.48, 16.546], [-1.317, 9.574, 16.549], [-4.187, 11.611, 16.546], [1.556, 7.532, 16.549], [-0.956, 7.028, 16.575], [-5.993, 6.016, 16.581], [-3.828, 9.068, 16.58], [1.919, 4.993, 16.582], [-0.226, 1.939, 16.585], [-3.121, 3.976, 16.588], [3.004, 6.518, 18.726], [0.845, 3.465, 18.74], [0.121, 8.555, 18.738], [-2.034, 5.502, 18.732], [-2.754, 10.591, 18.739], [-4.915, 7.54, 18.73], [0.484, 6.011, 19.531], [-1.676, 2.956, 19.524], [-2.397, 8.046, 19.534], [-4.555, 4.996, 19.529], [-5.275, 10.084, 19.527], [-7.434, 7.029, 19.528], [1.926, 4.992, 21.108], [-0.235, 1.936, 21.103], [-0.954, 7.026, 21.111], [-3.113, 3.974, 21.104], [-3.84, 9.066, 21.108], [-5.997, 6.013, 21.108], [-0.592, 4.477, 21.909], [1.57, 7.537, 21.91], [-3.476, 6.521, 21.908], [-1.316, 9.574, 21.899], [-6.357, 8.556, 21.917], [-4.196, 11.611, 21.918]]}, "structure_relaxed_in_r2scan": {"lattice_angstrom": [[4.319, 6.108, 0.0], [-8.638, 6.108, 0.0], [-3.254, 1.676, 39.177]], "species": ["Si", "Si", "Si", "Si", "Si", "Si", "Si", "Si", "Si", "Si", "Si", "Si", "Zr", "Zr", "Zr", "Zr", "Zr", "Zr", "As", "As", "As", "As", "As", "As", "In", "In", "In", "In", "In", "In", "As", "As", "As", "In", "In", "In", "As", "In", "As", "In", "As", "In", "As", "In", "As", "In", "As", "In", "As", "In", "As", "In", "As", "In", "As", "In", "As", "In", "As", "In", "As", "In", "As", "In", "As", "In", "As", "In", "As", "In", "As", "As", "In", "In", "In", "As", "As", "As", "In", "In", "As", "In", "As", "In", "In", "In", "As", "As", "As", "As", "As", "As", "Zr", "Zr", "Zr", "Zr", "Zr", "Zr", "Si", "Si", "Si", "Si", "Si", "Si", "Si", "Si", "Si", "Si", "Si", "Si", "Zr", "Zr", "Zr", "Zr", "Zr", "Zr", "Si", "Si", "Si", "Si", "Si", "Si", "Si", "Si", "Si", "Si", "Si", "Si", "Zr", "Zr", "Zr", "Zr", "Zr", "Zr"], "cartesian_positions_angstrom": [[-1.303, 3.311, -15.096], [0.852, 6.369, -15.095], [-4.904, 10.438, -15.09], [-7.052, 7.39, -15.072], [-2.026, 8.399, -15.064], [-0.938, 0.766, -15.064], [1.222, 3.822, -15.062], [-4.189, 5.351, -15.063], [-3.824, 2.804, -15.047], [-1.659, 5.86, -15.045], [-6.7, 4.841, -15.038], [-4.549, 7.887, -15.03], [2.3, 5.348, -12.933], [-2.712, 4.302, -12.908], [0.131, 2.323, -12.898], [-0.576, 7.372, -12.898], [-3.492, 9.438, -12.872], [-5.637, 6.365, -12.841], [-0.211, 4.854, -11.985], [-8.152, 5.884, -11.93], [-2.377, 1.743, -11.946], [-5.258, 3.791, -11.826], [-3.111, 6.847, -11.822], [-6.0, 8.944, -11.826], [-3.832, 4.995, -9.866], [-2.558, 8.712, -9.824], [-4.629, 10.666, -9.784], [-1.718, 3.068, -9.757], [1.137, 3.681, -9.51], [0.187, 5.911, -7.695], [-6.521, 7.83, -7.682], [-2.144, 1.563, -7.569], [-1.999, 7.524, -7.553], [0.043, 0.12, -7.45], [-4.396, 6.24, -7.482], [-2.16, 9.162, -5.399], [-4.319, 4.581, -5.399], [-6.478, 9.162, -5.399], [-4.319, 10.689, -5.399], [-2.16, 3.054, -5.399], [0.0, 4.581, -5.399], [-4.319, 6.108, -3.239], [-2.16, 7.635, -3.239], [-8.638, 6.108, -3.239], [-6.478, 7.635, -3.239], [0.0, 6.108, -3.239], [-2.16, 1.527, -3.239], [-2.16, 9.162, -1.08], [-4.319, 4.581, -1.08], [-6.478, 9.162, -1.08], [-4.319, 10.689, -1.08], [-2.16, 3.054, -1.08], [0.0, 4.581, -1.08], [-4.319, 6.108, 1.08], [-2.16, 7.635, 1.08], [-8.638, 6.108, 1.08], [-6.478, 7.635, 1.08], [0.0, 6.108, 1.08], [-2.16, 1.527, 1.08], [-2.16, 9.162, 3.239], [-4.319, 4.581, 3.239], [-6.478, 9.162, 3.239], [-4.319, 10.689, 3.239], [-2.16, 3.054, 3.239], [0.0, 4.581, 3.239], [-4.319, 6.108, 5.399], [-2.16, 7.635, 5.399], [-8.638, 6.108, 5.399], [-6.478, 7.635, 5.399], [0.0, 6.108, 5.399], [-2.16, 1.527, 5.399], [-4.303, 4.575, 7.534], [2.106, 2.998, 7.57], [-2.177, 9.151, 7.576], [-2.127, 3.035, 7.594], [0.016, 4.642, 7.547], [-4.371, 10.664, 7.558], [-6.67, 7.516, 9.731], [-0.091, 6.258, 9.717], [-4.485, 5.986, 9.82], [-2.294, 7.755, 9.858], [4.006, 5.938, 9.861], [-2.159, 1.756, 9.974], [-0.931, 3.996, 11.272], [-1.146, 9.76, 11.316], [-5.671, 9.437, 11.29], [0.834, 3.453, 13.357], [-4.916, 7.584, 13.345], [-2.741, 10.581, 13.413], [0.111, 8.553, 13.425], [-2.042, 5.436, 13.381], [3.001, 6.523, 13.466], [-7.438, 7.013, 14.369], [-2.405, 8.036, 14.37], [0.491, 6.014, 14.392], [-4.55, 5.004, 14.394], [-5.277, 10.09, 14.39], [-1.682, 2.932, 14.413], [-3.479, 6.519, 16.54], [-6.35, 8.554, 16.547], [-0.602, 4.478, 16.556], [-1.316, 9.57, 16.553], [-4.197, 11.612, 16.551], [1.559, 7.526, 16.559], [-0.959, 7.025, 16.578], [-5.995, 6.011, 16.58], [-3.835, 9.063, 16.584], [1.921, 4.992, 16.591], [-0.232, 1.928, 16.589], [-3.121, 3.971, 16.595], [3.003, 6.515, 18.752], [0.842, 3.46, 18.752], [0.121, 8.551, 18.753], [-2.039, 5.499, 18.756], [-2.76, 10.588, 18.751], [-4.916, 7.536, 18.751], [0.483, 6.006, 19.554], [-1.678, 2.952, 19.55], [-2.398, 8.044, 19.557], [-4.559, 4.99, 19.556], [-5.277, 10.079, 19.552], [-7.434, 7.024, 19.554], [1.922, 4.987, 21.128], [-0.235, 1.937, 21.122], [-0.955, 7.023, 21.127], [-3.116, 3.971, 21.125], [-3.842, 9.063, 21.126], [-5.999, 6.008, 21.132], [-0.597, 4.474, 21.924], [1.568, 7.535, 21.922], [-3.477, 6.519, 21.921], [-1.319, 9.569, 21.916], [-6.359, 8.552, 21.931], [-4.2, 11.61, 21.931]]}}, {"contact_face": "(010)", "contact_strains_percent": [2.0, -4.4], "area_angstrom2": 79.1, "formula": "As40In37Si36Zr24", "electron_barrier_eV": -0.37, "hole_barrier_eV": 0.62, "interface_energy_J_per_m2": 0.22, "rough_electron_barriers_at_the_semiconductors_upper_and_lower_faces_from_the_field_in_its_middle_eV": [-0.5, -0.24], "k_mesh": [4, 4, 1], "largest_force_eV_per_angstrom": 0.108, "relaxation_settled": true, "thickest_mixed_layer_angstrom": 0.0, "contact_atoms": 60, "contact_atoms_over_3.6_angstrom_from_the_semiconductors": 41, "structure_from_the_learned_potential": {"lattice_angstrom": [[4.319, 6.108, 0.0], [-8.638, 6.108, 0.0], [-0.87, -2.274, 39.88]], "species": ["Si", "Si", "Si", "Si", "Si", "Si", "Si", "Si", "Si", "Si", "Si", "Si", "Zr", "Zr", "Zr", "Zr", "Zr", "Zr", "As", "As", "As", "As", "As", "As", "In", "In", "In", "In", "In", "As", "In", "As", "In", "As", "In", "In", "As", "In", "As", "In", "As", "In", "As", "In", "As", "In", "As", "In", "As", "In", "As", "In", "As", "In", "As", "In", "As", "In", "As", "In", "As", "In", "As", "In", "As", "In", "As", "In", "As", "In", "As", "In", "As", "As", "In", "In", "As", "In", "In", "As", "As", "In", "As", "In", "In", "As", "As", "In", "In", "In", "As", "As", "As", "As", "As", "Zr", "Zr", "Zr", "Zr", "Zr", "Zr", "Si", "Si", "Si", "Si", "Si", "Si", "Si", "Si", "Si", "Si", "Si", "Si", "Zr", "Zr", "Zr", "Zr", "Zr", "Zr", "Si", "Si", "Si", "Si", "Si", "Si", "Si", "Si", "Si", "Si", "Si", "Si", "Zr", "Zr", "Zr", "Zr", "Zr", "Zr"], "cartesian_positions_angstrom": [[-2.721, 10.101, -15.11], [3.013, 6.041, -15.094], [0.863, 2.984, -15.079], [0.15, 8.077, -15.073], [-4.889, 7.058, -15.08], [-5.257, 9.589, -15.074], [-2.009, 5.024, -15.064], [-7.41, 6.551, -15.07], [-2.372, 7.567, -15.053], [0.508, 5.529, -15.042], [-4.522, 4.518, -15.041], [-1.652, 2.477, -15.035], [-4.176, 11.098, -12.978], [-1.305, 9.076, -12.906], [-6.335, 8.084, -12.905], [1.575, 7.046, -12.89], [-3.433, 6.071, -12.891], [-0.559, 4.009, -12.888], [-6.018, 5.561, -11.938], [-0.22, 1.387, -11.864], [-3.07, 3.512, -11.843], [1.981, 4.501, -11.828], [-0.917, 6.53, -11.796], [-3.855, 8.626, -11.774], [-4.098, 11.228, -10.039], [-1.939, 8.211, -9.902], [-4.683, 4.511, -9.874], [-1.391, 2.842, -9.791], [1.31, 3.896, -9.297], [-6.475, 7.844, -7.712], [0.106, 5.926, -7.638], [-2.189, 1.569, -7.609], [-4.408, 6.092, -7.574], [-2.12, 7.395, -7.463], [0.046, 0.116, -7.44], [-2.16, 9.162, -5.399], [-4.319, 4.581, -5.399], [-6.478, 9.162, -5.399], [-4.319, 10.689, -5.399], [-2.16, 3.054, -5.399], [0.0, 4.581, -5.399], [-4.319, 6.108, -3.239], [-2.16, 7.635, -3.239], [-8.638, 6.108, -3.239], [-6.478, 7.635, -3.239], [0.0, 6.108, -3.239], [-2.16, 1.527, -3.239], [-2.16, 9.162, -1.08], [-4.319, 4.581, -1.08], [-6.478, 9.162, -1.08], [-4.319, 10.689, -1.08], [-2.16, 3.054, -1.08], [0.0, 4.581, -1.08], [-4.319, 6.108, 1.08], [-2.16, 7.635, 1.08], [-8.638, 6.108, 1.08], [-6.478, 7.635, 1.08], [0.0, 6.108, 1.08], [-2.16, 1.527, 1.08], [-2.16, 9.162, 3.239], [-4.319, 4.581, 3.239], [-6.478, 9.162, 3.239], [-4.319, 10.689, 3.239], [-2.16, 3.054, 3.239], [0.0, 4.581, 3.239], [-4.319, 6.108, 5.399], [-2.16, 7.635, 5.399], [-8.638, 6.108, 5.399], [-6.478, 7.635, 5.399], [0.0, 6.108, 5.399], [-2.16, 1.527, 5.399], [-2.188, 3.072, 7.494], [-4.339, 4.566, 7.54], [-4.295, 10.72, 7.549], [-6.421, 9.173, 7.564], [-2.177, 9.115, 7.584], [0.001, 4.548, 7.6], [0.057, 0.146, 9.595], [-0.223, 6.172, 9.651], [-6.327, 7.616, 9.763], [2.051, 7.664, 9.775], [-4.248, 5.896, 9.811], [-2.269, 7.77, 9.884], [-2.882, 3.626, 11.445], [-1.599, 9.841, 11.6], [-4.143, 10.795, 11.762], [-0.395, 4.56, 11.942], [1.967, 5.995, 12.125], [-5.663, 8.516, 12.166], [0.179, 0.669, 13.533], [-3.599, 7.79, 13.982], [-2.918, 2.77, 14.036], [-0.748, 5.801, 14.068], [-5.781, 4.803, 14.147], [2.136, 3.792, 14.343], [-1.107, 8.37, 15.09], [-0.393, 3.293, 15.097], [-3.275, 5.299, 15.132], [1.769, 6.348, 15.132], [-6.03, 7.365, 15.152], [-3.951, 10.286, 15.154], [-1.438, 1.73, 17.227], [-7.204, 5.797, 17.237], [-2.162, 6.816, 17.253], [0.71, 4.788, 17.248], [-4.324, 3.762, 17.259], [3.247, 5.3, 17.269], [1.07, 2.235, 17.273], [0.344, 7.336, 17.277], [-5.03, 8.848, 17.288], [-1.801, 4.277, 17.281], [-2.512, 9.35, 17.308], [-4.674, 6.304, 17.314], [-2.88, 2.747, 19.432], [-0.005, 0.713, 19.43], [-5.759, 4.78, 19.446], [-0.723, 5.802, 19.437], [2.151, 3.768, 19.432], [-3.594, 7.832, 19.459], [1.793, 6.311, 20.274], [-3.968, 10.382, 20.275], [-1.076, 8.342, 20.287], [-0.367, 3.256, 20.276], [-6.126, 7.33, 20.276], [-3.238, 5.285, 20.284], [-1.448, 1.73, 21.795], [-7.207, 5.802, 21.794], [-4.317, 3.76, 21.805], [0.712, 4.784, 21.795], [-5.048, 8.856, 21.8], [-2.157, 6.813, 21.807], [3.23, 5.295, 22.643], [-2.519, 9.363, 22.641], [0.36, 7.326, 22.654], [1.068, 2.237, 22.64], [-4.683, 6.304, 22.634], [-1.801, 4.27, 22.651]]}, "structure_relaxed_in_r2scan": {"lattice_angstrom": [[4.319, 6.108, 0.0], [-8.638, 6.108, 0.0], [-0.87, -2.192, 39.959]], "species": ["Si", "Si", "Si", "Si", "Si", "Si", "Si", "Si", "Si", "Si", "Si", "Si", "Zr", "Zr", "Zr", "Zr", "Zr", "Zr", "As", "As", "As", "As", "As", "As", "In", "In", "In", "In", "In", "As", "In", "As", "In", "As", "In", "In", "As", "In", "As", "In", "As", "In", "As", "In", "As", "In", "As", "In", "As", "In", "As", "In", "As", "In", "As", "In", "As", "In", "As", "In", "As", "In", "As", "In", "As", "In", "As", "In", "As", "In", "As", "In", "As", "As", "In", "In", "As", "In", "In", "As", "As", "In", "As", "In", "In", "As", "As", "In", "In", "In", "As", "As", "As", "As", "As", "Zr", "Zr", "Zr", "Zr", "Zr", "Zr", "Si", "Si", "Si", "Si", "Si", "Si", "Si", "Si", "Si", "Si", "Si", "Si", "Zr", "Zr", "Zr", "Zr", "Zr", "Zr", "Si", "Si", "Si", "Si", "Si", "Si", "Si", "Si", "Si", "Si", "Si", "Si", "Zr", "Zr", "Zr", "Zr", "Zr", "Zr"], "cartesian_positions_angstrom": [[-2.722, 10.051, -15.111], [3.012, 5.998, -15.097], [0.857, 2.944, -15.076], [0.149, 8.033, -15.078], [-4.883, 7.009, -15.082], [-5.258, 9.549, -15.084], [-2.009, 4.978, -15.059], [-7.411, 6.51, -15.087], [-2.368, 7.52, -15.066], [0.507, 5.484, -15.044], [-4.521, 4.478, -15.059], [-1.65, 2.435, -15.046], [-4.166, 11.056, -12.985], [-1.304, 9.044, -12.913], [-6.333, 8.027, -12.905], [1.574, 6.997, -12.867], [-3.437, 6.022, -12.881], [-0.552, 3.969, -12.858], [-6.011, 5.506, -11.958], [-0.232, 1.334, -11.903], [-3.079, 3.468, -11.839], [1.989, 4.435, -11.862], [-0.928, 6.506, -11.783], [-3.821, 8.572, -11.823], [-4.18, 11.16, -10.047], [-1.94, 8.178, -9.893], [-4.697, 4.468, -9.868], [-1.358, 2.839, -9.816], [1.208, 4.015, -9.316], [-6.483, 7.892, -7.742], [0.158, 5.992, -7.601], [-2.155, 1.607, -7.596], [-4.425, 6.105, -7.604], [-2.124, 7.377, -7.434], [0.066, 0.145, -7.454], [-2.16, 9.162, -5.399], [-4.319, 4.581, -5.399], [-6.478, 9.162, -5.399], [-4.319, 10.689, -5.399], [-2.16, 3.054, -5.399], [0.0, 4.581, -5.399], [-4.319, 6.108, -3.239], [-2.16, 7.635, -3.239], [-8.638, 6.108, -3.239], [-6.478, 7.635, -3.239], [0.0, 6.108, -3.239], [-2.16, 1.527, -3.239], [-2.16, 9.162, -1.08], [-4.319, 4.581, -1.08], [-6.478, 9.162, -1.08], [-4.319, 10.689, -1.08], [-2.16, 3.054, -1.08], [0.0, 4.581, -1.08], [-4.319, 6.108, 1.08], [-2.16, 7.635, 1.08], [-8.638, 6.108, 1.08], [-6.478, 7.635, 1.08], [0.0, 6.108, 1.08], [-2.16, 1.527, 1.08], [-2.16, 9.162, 3.239], [-4.319, 4.581, 3.239], [-6.478, 9.162, 3.239], [-4.319, 10.689, 3.239], [-2.16, 3.054, 3.239], [0.0, 4.581, 3.239], [-4.319, 6.108, 5.399], [-2.16, 7.635, 5.399], [-8.638, 6.108, 5.399], [-6.478, 7.635, 5.399], [0.0, 6.108, 5.399], [-2.16, 1.527, 5.399], [-2.169, 3.02, 7.55], [-4.308, 4.55, 7.51], [-4.298, 10.714, 7.526], [-6.406, 9.14, 7.58], [-2.155, 9.159, 7.549], [0.024, 4.523, 7.573], [0.099, 0.079, 9.627], [-0.107, 6.16, 9.64], [-6.278, 7.544, 9.714], [2.113, 7.701, 9.839], [-4.179, 5.836, 9.822], [-2.224, 7.674, 9.729], [-3.047, 3.708, 11.494], [-1.955, 9.086, 12.025], [-4.194, 10.685, 11.723], [-0.442, 4.556, 11.935], [1.951, 5.935, 12.172], [-5.933, 8.46, 12.183], [0.253, 0.623, 13.436], [-3.599, 7.854, 14.035], [-2.871, 2.828, 14.056], [-0.75, 5.832, 14.055], [-5.803, 4.883, 14.183], [2.161, 3.886, 14.405], [-1.109, 8.424, 15.086], [-0.374, 3.36, 15.124], [-3.267, 5.341, 15.132], [1.755, 6.398, 15.156], [-6.04, 7.435, 15.148], [-3.963, 10.341, 15.21], [-1.439, 1.779, 17.259], [-7.204, 5.852, 17.272], [-2.159, 6.865, 17.268], [0.71, 4.842, 17.293], [-4.32, 3.811, 17.287], [3.239, 5.356, 17.312], [1.067, 2.273, 17.304], [0.34, 7.389, 17.299], [-5.03, 8.889, 17.322], [-1.797, 4.324, 17.306], [-2.516, 9.394, 17.332], [-4.675, 6.344, 17.325], [-2.882, 2.793, 19.469], [-0.004, 0.755, 19.466], [-5.753, 4.822, 19.469], [-0.727, 5.846, 19.47], [2.153, 3.809, 19.469], [-3.594, 7.87, 19.486], [1.793, 6.352, 20.338], [-3.963, 10.422, 20.334], [-1.076, 8.386, 20.343], [-0.366, 3.298, 20.335], [-6.123, 7.369, 20.335], [-3.238, 5.326, 20.346], [-1.446, 1.768, 21.832], [-7.204, 5.84, 21.833], [-4.314, 3.798, 21.84], [0.714, 4.82, 21.834], [-5.045, 8.895, 21.834], [-2.155, 6.854, 21.846], [3.228, 5.333, 22.71], [-2.515, 9.402, 22.695], [0.362, 7.365, 22.717], [1.071, 2.278, 22.7], [-4.68, 6.34, 22.697], [-1.802, 4.306, 22.716]]}}], "notes_on_the_results": {"notes": ["in cell 1 the two interfaces together are rich in the semiconductor's anions, as the search could choose among a face's endings and add atoms; a real contact with fewer to draw on could have another barrier", "the chemical potentials given are in the middle of the range that the two crystals allow; the search could add or remove atoms at those, as if from a reservoir, and the interface energy includes what that gained; had the two crystals been their only source, with pure elements left over, the same cells would give about 0.9 J/m², or less if those elements reacted in turn", "at electron barriers under 0.11 eV the Fermi level is inside r²SCAN's own conduction band, whose electrons may hold the barrier up"]}, "run_times": ["structure search with the learned potential PET-MAD, 3 runs (134 to 138 atoms): 803 to 1,195 s each on 16 vCPUs (AMD EPYC, Intel Xeon).", "r²SCAN relaxation in our DFT code, 2 runs (134 to 137 atoms): 190 to 404 s each on 16 vCPUs (AMD EPYC, Intel Xeon).", "r²SCAN single point in our DFT code (134 atoms): 816 s on 16 vCPUs (AMD EPYC).", "r²SCAN single point in our DFT code (137 atoms): 225 s on 16 vCPUs (AMD EPYC)."]}